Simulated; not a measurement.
{"formula": "AcHI2", "space_group": "R3m", "property": "electric field gradients and quadrupole couplings", "method": {"name": "r²SCAN+rVV10", "program": "dft", "known_error": "In our tests on 74 crystals, 83 quadrupole couplings of various elements lay typically 10% from the measured ones, and within 25% four times in five, though small ones can be far off."}, "notes": ["The gradients are for atoms at rest. Vzz is the tensor's principal value of largest size. A coupling is the size of eQVzz/h, for the isotope's tabulated quadrupole moment Q (Stone, IAEA, INDC(NDS)-0833, 2021). A site's number counts its element's sites in the structure's order.", "Spin–orbit coupling is left out, which can move the gradients at and beside I. In our tests it moved some heavy elements' by next to nothing, and Bi's in Bi₂Se₃ by over half.", "We haven't compared a gradient at Ac with measurement, so the known error doesn't cover it.", "Our tests had no ²H.", "The remaining notes are on the crystal's structure and ground state.", "The gap of a halide in r²SCAN+rVV10 is typically 25 to 35% too narrow, by our tests.", "With spin–orbit coupling a gap in r²SCAN+rVV10 is usually too narrow, so it needn't be nearer the real one than the gap without."], "values": {"sites": {"Ac": {"Vzz_1e21_V_per_m2": 13.8, "asymmetry": 0.0}, "H": {"Vzz_1e21_V_per_m2": -0.32, "asymmetry": 0.0, "isotope": "2H", "quadrupole_coupling_size_MHz": 0.022, "highest_NQR_line_MHz": 0.017}, "I1": {"Vzz_1e21_V_per_m2": 6.18, "asymmetry": 0.0, "Vzz_axis": "along c", "isotope": "127I", "quadrupole_coupling_size_MHz": 103, "highest_NQR_line_MHz": 30.8}, "I2": {"Vzz_1e21_V_per_m2": 6.02, "asymmetry": 0.0, "Vzz_axis": "along c", "isotope": "127I", "quadrupole_coupling_size_MHz": 100, "highest_NQR_line_MHz": 30.1}}}, "structure": {"cell": {"a": 4.374, "c": 23.629}, "sites": [["Ac", "3a", 0, 0, 0], ["H", "3a", 0, 0, 0.3333], ["I", "3a", 0, 0, 0.5719], ["I", "3a", 0, 0, 0.7614]], "relaxed_in": "r²SCAN+rVV10", "starting_structure": "a calculated one from the Alexandria database"}, "ground_state": {"method": "r²SCAN+rVV10", "program": "dft", "energy_above_hull_meV_per_atom": 0, "magnetic_order": "none"}, "notes_on_the_results": {"notes": ["By Löwdin's projections, I1's p orbital along the axis of Vzz holds 1.70 electrons, and the two across it 1.73 each on average; I2's p orbital along the axis of Vzz holds 1.70 electrons, and the two across it 1.73 each on average. These counts move charge from anions to cations, so they compare only between sites with like neighbours, and to about 0.03 electron. In our tests an imbalance of under 0.2 electron followed the gradient poorly."]}, "run_times": {"this_property": ["r²SCAN+rVV10 single point with electric field gradients (4 atoms, 338 k-points): 27 s on 4 vCPUs (Intel Xeon).", "r²SCAN+rVV10 single point (4 atoms, 338 k-points): 23 s on 4 vCPUs (Intel Xeon).", "Together these used 3.3 vCPU-minutes."]}}